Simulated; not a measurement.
{"material": "Sr7Au3", "space_group": "P6_3mc (186)", "method": "Plane-wave PAW DFT in our DFT code, on a perfect, fully ordered crystal, which may really be disordered, or stable only at another pressure or temperature. The main method, r²SCAN, relaxed it at 0 K within its space group, and searched its primitive cell for a lower electronic or magnetic state. Its Fermi surface is in r²SCAN, PBEsol, LAK (the meta-GGA of Lebeda, Aschebrock and Kümmel), HSE06 and r²SCAN with spin–orbit coupling, all from that structure and any moments, with no further search. Spin–orbit coupling is left out unless it's named. The interpolated bands were cut into sheets at a row of energies, for a thermal mean at 295 K, and Chambers's formula was summed over the electrons' semiclassical orbits on them, without magnetic breakdown. Except in any section on phonons, the scattering isn't calculated. Every state is assumed to have either the same mean free path λ or the same relaxation time, whose size then cancels from the weak-field Hall coefficient. In r²SCAN, PBEsol, LAK, HSE06 and r²SCAN with spin–orbit coupling the sheets are the program's coarser ones, since the run with the usual ones failed. The Hall tensors for assumed scattering in r²SCAN, PBEsol, LAK, HSE06 and r²SCAN with spin–orbit coupling, at 295 K, and any bands' parts of them, come instead from further runs, in which our own code summed the weak-field limit of Chambers's formula over the sheets' triangles, with no orbits. Those sheets were cut at the usual accuracy, though in PBEsol and r²SCAN with spin–orbit coupling without the program's optional refinement.", "definitions": "The Hall tensor R is that of E = (R B) × J, and is negative for electrons. Its mean is a third of its trace. The Hall density is 1/|eR|, from that mean, and counts the carriers only for a single round pocket. ρλ is the resistivity times an equal path, and its mean is that of the mean conductivity. The Hall mobility is the size of the mean R over the mean resistivity, so in an anisotropic metal it mixes directions. It's left out where the anisotropy is extreme, or puts it above the mobility for every choice of axes. The ballistic conductance is per area of the named plane. x lies along a, y in the plane of a and b, and z at right angles to both.", "tests": "Our tests, as shares of a Hall tensor's largest component (or of 0.5e-10 m³/C, if that is more), for assumed scattering: in the main method, finer meshes and sheets moved about 4,000 metals' tensors at 0 K by a median 0.3%, about one in 100 by over 10%, and the worst by 56%. Our own sum over the triangles stands in for the orbits where the usual sheets failed, where ρλ differs over tenfold between directions, or where the tensors at 0 and 295 K lie very far apart. In PBEsol, VASP with BoltzTraP2 repeated 131 cells of up to 8 atoms within a median 2.5% for equal paths and 5% for equal times, though a tenth were over about 20% off, and the worst 73%. The finer settings moved the mean transverse magnetoresistance at 100 T nm by a median 0.3% of itself and up to 20%, where it's over 0.001%. HSE06's k-mesh is twice as coarse as the others', and neither it nor the phonons' meshes were tested.", "lab_check": "Our Hall coefficients missed their lab check, which was fixed beforehand for equal paths. In 15 nonmagnetic compounds at room temperature, two of them silicides and none an aluminide, the main method's differed from the measured ones by a median 59%, with one sign wrong, and 5 of 14 elements' signs were wrong too. For equal times the compounds' differed by 57%, with no sign wrong. With the phonons' own scattering they differed by 39%, with no sign wrong, in the 14 that gave a value. Most of the measurements are of films or were read off figures, and three doubtful ones were left out. Other studies of three of our worst misses, which we looked for only afterwards, differ from those used by up to tenfold and lie nearer to ours, so these figures may overstate our errors up to twofold.", "series": ["The Au–Sr system: Hall coefficients"], "doubts": ["Some of these results are doubtful; see the notes after them."], "with_the_phonons'_scattering": "Its phonons weren't calculated, so its stability is unchecked too.", "Hall_coefficient_at_295_K_for_assumed_scattering_1e-10_m3_C": {"r²SCAN": {"equal_mean_free_paths": {"field along a": -1.81, "field along c": 10.6, "mean": 2.34}, "equal_relaxation_times": {"field along a": -2.69, "field along c": 22.1, "mean": 5.58}}, "PBEsol": {"equal_mean_free_paths": {"field along a": 1.9, "field along c": 13.3, "mean": 5.68}, "equal_relaxation_times": {"field along a": 1.43, "field along c": 26.5, "mean": 9.78}}, "LAK": {"equal_mean_free_paths": {"field along a": -4.09, "field along c": 10.7, "mean": 0.831}, "equal_relaxation_times": {"field along a": -3.85, "field along c": 24.9, "mean": 5.75}}, "HSE06": {"equal_mean_free_paths": {"field along a": -1.99, "field along c": 8.8, "mean": 1.61}, "equal_relaxation_times": {"field along a": -3.28, "field along c": 16.4, "mean": 3.28}}, "r²SCAN with spin–orbit coupling": {"equal_mean_free_paths": {"field along a": -5.08, "field along c": 18.2, "mean": 2.67}, "equal_relaxation_times": {"field along a": -3.87, "field along c": 26.2, "mean": 6.14}}}, "its_mean_for_equal_paths": {"sign": "All 5 methods with a value have it positive, though they share that assumption.", "range_across_methods_1e-10_m3_C": 4.85, "as_percent_of_their_mean_size": 180.0}, "from_that_mean": {"r²SCAN": {"sign": "as of holes", "Hall_density_1e22_per_cm3": 2.66, "Hall_density_per_atom": 1.03, "Hall_mobility_for_each_nm_of_path_cm2_V_s": 0.588}, "PBEsol": {"sign": "as of holes", "Hall_density_1e22_per_cm3": 1.1, "Hall_density_per_atom": 0.423, "Hall_mobility_for_each_nm_of_path_cm2_V_s": 1.36}, "HSE06": {"sign": "as of holes", "Hall_density_1e22_per_cm3": 3.88, "Hall_density_per_atom": 1.5, "Hall_mobility_for_each_nm_of_path_cm2_V_s": 0.426}, "r²SCAN with spin–orbit coupling": {"sign": "as of holes", "Hall_density_1e22_per_cm3": 2.34, "Hall_density_per_atom": 0.902, "Hall_mobility_for_each_nm_of_path_cm2_V_s": 0.603}}, "by_band_in_r²SCAN_for_equal_paths": {"about": "The bands near the Fermi level, upwards in energy, but for those with next to no part. Two that a screw axis sticks together on a face of the zone count as one.", "bands": [{"percent_of_the_conductivity": 15.9, "part_of_the_mean_Hall_coefficient_1e-10_m3_C": 8.58}, {"percent_of_the_conductivity": 79.9, "part_of_the_mean_Hall_coefficient_1e-10_m3_C": -2.19}, {"percent_of_the_conductivity": 4.3, "part_of_the_mean_Hall_coefficient_1e-10_m3_C": -4.04}]}, "magnetoresistance": {"about": "The rise of the resistivity in a field, in % and to no finer than 0.001, for equal paths. It depends only on the field times the path. A mean is over fields and currents along x, y and z. These values have no lab check.", "transverse_mean": {"r²SCAN": {"100 T nm": 4.6, "1000 T nm": 90.0}, "PBEsol": {"100 T nm": 4.2, "1000 T nm": 87.0}, "LAK": {"100 T nm": 4.7, "1000 T nm": 86.0}, "HSE06": {"100 T nm": 4.3, "1000 T nm": 94.0}, "r²SCAN with spin–orbit coupling": {"100 T nm": 4.1, "1000 T nm": 78.0}}, "longitudinal_mean": {"r²SCAN": {"100 T nm": 1.7, "1000 T nm": 23.0}, "PBEsol": {"100 T nm": 1.5, "1000 T nm": 21.0}, "LAK": {"100 T nm": 1.6, "1000 T nm": 21.0}, "HSE06": {"100 T nm": 1.6, "1000 T nm": 23.0}, "r²SCAN with spin–orbit coupling": {"100 T nm": 1.5, "1000 T nm": 20.0}}, "in_r²SCAN_at_100_T_nm": {"field along x": {"current along x": 2.0, "current along y": 4.0, "current along z": 4.6}, "field along y": {"current along x": 4.0, "current along y": 2.0, "current along z": 4.6}, "field along z": {"current along x": 5.1, "current along y": 5.1, "current along z": 1.0}}}, "Fermi_surface": {"r²SCAN": {"rho_lambda_1e-16_ohm_m2": {"along a": 41.9, "along c": 36.4, "mean": 39.9}, "mean_speed_1e5_m_s": 2.81, "ballistic_conductance_1e15_S_m2": {"(0001)": 0.2, "(10-10)": 0.182, "(11-20)": 0.183, "(10-11)": 0.193}}, "PBEsol": {"rho_lambda_1e-16_ohm_m2": {"along a": 43.4, "along c": 39.2, "mean": 41.9}, "mean_speed_1e5_m_s": 2.6, "ballistic_conductance_1e15_S_m2": {"(0001)": 0.19, "(10-10)": 0.175, "(11-20)": 0.176, "(10-11)": 0.182}}, "LAK": {"rho_lambda_1e-16_ohm_m2": {"along a": 41.3, "along c": 37.3, "mean": 39.9}, "mean_speed_1e5_m_s": 2.8, "ballistic_conductance_1e15_S_m2": {"(0001)": 0.197, "(10-10)": 0.182, "(11-20)": 0.183, "(10-11)": 0.192}}, "HSE06": {"rho_lambda_1e-16_ohm_m2": {"along a": 39.8, "along c": 34.1, "mean": 37.7}, "mean_speed_1e5_m_s": 3.47, "ballistic_conductance_1e15_S_m2": {"(0001)": 0.213, "(10-10)": 0.192, "(11-20)": 0.193, "(10-11)": 0.205}}, "r²SCAN with spin–orbit coupling": {"rho_lambda_1e-16_ohm_m2": {"along a": 45.8, "along c": 41.3, "mean": 44.2}, "mean_speed_1e5_m_s": 2.51, "ballistic_conductance_1e15_S_m2": {"(0001)": 0.18, "(10-10)": 0.165, "(11-20)": 0.167, "(10-11)": 0.173}}}, "at_0_K": {"Hall_coefficient_1e-10_m3_C": {"r²SCAN": {"equal_mean_free_paths": {"field along a": -4.54, "field along c": 10.2, "mean": 0.386}, "equal_relaxation_times": {"field along a": -4.05, "field along c": 20.4, "mean": 4.09}}, "PBEsol": {"equal_mean_free_paths": {"field along a": 1.88, "field along c": 10.5, "mean": 4.75}, "equal_relaxation_times": {"field along a": 0.497, "field along c": 24.6, "mean": 8.52}}, "r²SCAN with spin–orbit coupling": {"equal_mean_free_paths": {"field along a": -4.92, "field along c": 20.2, "mean": 3.45}, "equal_relaxation_times": {"field along a": -3.79, "field along c": 27.0, "mean": 6.46}}}, "largest_change_of_a_component_with_finer_meshes_and_sheets_in_r²SCAN": {"equal_mean_free_paths": {"1e-10_m3_C": 0.014, "percent_of_the_largest_component": 0.1}, "equal_relaxation_times": {"1e-10_m3_C": 0.063, "percent_of_the_largest_component": 0.3}}}, "copper_calculated_likewise": {"Hall_coefficient_at_295_K_1e-10_m3_C": {"with_the_phonons'_scattering": {"r²SCAN": -0.399, "PBEsol": -0.389, "RPBE": -0.477}, "equal_mean_free_paths": {"r²SCAN": -0.357, "PBEsol": -0.358, "LAK": -0.35, "HSE06": -0.375}, "equal_relaxation_times": {"r²SCAN": -0.452, "PBEsol": -0.453, "LAK": -0.444, "HSE06": -0.472}}, "transverse_magnetoresistance_at_100_T_nm_percent": {"r²SCAN": 0.027, "PBEsol": 0.027, "LAK": 0.027, "HSE06": 0.028}}, "structure_in_r²SCAN": {"conventional_cell": {"lengths_A": [11.0843, 11.0843, 7.2419], "angles_deg": [90.0, 90.0, 120.0]}, "primitive_vectors_A": [[11.0843, 0.0, 0.0], [-5.5422, 9.5993, 0.0], [0.0, 0.0, 7.2419]], "fractional_sites": [["Sr", 0.3333, 0.6667, 0.0003], ["Sr", 0.6667, 0.3333, 0.5003], ["Sr", 0.1248, 0.8752, 0.2027], ["Sr", 0.1248, 0.2496, 0.2027], ["Sr", 0.7504, 0.8752, 0.2027], ["Sr", 0.8752, 0.1248, 0.7027], ["Sr", 0.8752, 0.7504, 0.7027], ["Sr", 0.2496, 0.1248, 0.7027], ["Sr", 0.4578, 0.5422, 0.5297], ["Sr", 0.4578, 0.9157, 0.5297], ["Sr", 0.0843, 0.5422, 0.5297], ["Sr", 0.5422, 0.4578, 0.0297], ["Sr", 0.5422, 0.0843, 0.0297], ["Sr", 0.9157, 0.4578, 0.0297], ["Au", 0.1883, 0.8117, 0.7932], ["Au", 0.1883, 0.3766, 0.7932], ["Au", 0.6234, 0.8117, 0.7932], ["Au", 0.8117, 0.1883, 0.2932], ["Au", 0.8117, 0.6234, 0.2932], ["Au", 0.3766, 0.1883, 0.2932]]}, "notes_on_the_results": {"doubts": ["In HSE06 the program warned of a possible lower state, with a gap or unpaired spins, though true metals can get that warning too. None was searched for.", "In r²SCAN its bands' parts of the mean Hall coefficient for equal paths nearly cancel, so unequal scattering could change even its sign."]}, "run_times": ["r²SCAN relaxation of the crystal, with a search for lower electronic states, in our DFT code (20 atoms): 3,200 s on 32 vCPUs (Intel Xeon).", "r²SCAN Fermi sheets at 295 K, with their orbits in a magnetic field, in our DFT code, in which at least one calculation stopped for want of memory: 166 s on 16 vCPUs (AMD EPYC).", "r²SCAN Fermi sheets at 295 K, with their orbits in a magnetic field, in our DFT code (20 atoms): 84 s on 16 vCPUs (AMD EPYC).", "r²SCAN Fermi sheets at 0 K, with their orbits in a magnetic field, in our DFT code, 2 runs (20 atoms): 186 to 238 s each on 16 vCPUs (Intel Xeon).", "PBEsol Fermi sheets at 295 K, with their orbits in a magnetic field, in our DFT code, in which at least one calculation stopped for want of memory: 346 s on 16 vCPUs (AMD EPYC 9755).", "PBEsol Fermi sheets at 295 K, with their orbits in a magnetic field, in our DFT code (20 atoms): 116 s on 16 vCPUs (AMD EPYC 9755).", "PBEsol Fermi sheets at 0 K, with their orbits in a magnetic field, in our DFT code (20 atoms): 59 s on 16 vCPUs (AMD EPYC).", "LAK Fermi sheets at 295 K, with their orbits in a magnetic field, in our DFT code, in which at least one calculation stopped for want of memory: 379 s on 16 vCPUs (Intel Xeon).", "LAK Fermi sheets at 295 K, with their orbits in a magnetic field, in our DFT code (20 atoms): 78 s on 16 vCPUs (AMD EPYC).", "HSE06 Fermi sheets at 295 K, with their orbits in a magnetic field, in our DFT code, in which at least one calculation stopped for want of memory: 384 s on 16 vCPUs (AMD EPYC).", "HSE06 Fermi sheets at 295 K, with their orbits in a magnetic field, in our DFT code (20 atoms): 165 s on 16 vCPUs (AMD EPYC).", "r²SCAN with spin–orbit coupling Fermi sheets at 295 K, with their orbits in a magnetic field, in our DFT code, in which at least one calculation stopped for want of memory: 1,280 s on 16 vCPUs (Intel Xeon).", "r²SCAN with spin–orbit coupling Fermi sheets at 295 K, with their orbits in a magnetic field, in our DFT code (20 atoms): 231 s on 16 vCPUs (AMD EPYC).", "r²SCAN with spin–orbit coupling Fermi sheets at 0 K, with their orbits in a magnetic field, in our DFT code (20 atoms): 832 s on 16 vCPUs (Intel Xeon).", "r²SCAN Fermi sheets at 295 K, for the sum over their triangles, in our DFT code (20 atoms): 289 s on 16 vCPUs (AMD EPYC).", "PBEsol Fermi sheets at 295 K, for the sum over their triangles, in our DFT code (20 atoms): 102 s on 16 vCPUs (Intel Xeon).", "LAK Fermi sheets at 295 K, for the sum over their triangles, in our DFT code, 2 runs (20 atoms): 90 to 376 s each on 16 vCPUs (AMD EPYC).", "HSE06 Fermi sheets at 295 K, for the sum over their triangles, in our DFT code, 2 runs (20 atoms): 337 to 2,796 s each on 16 vCPUs (AMD EPYC, Intel Xeon).", "r²SCAN with spin–orbit coupling Fermi sheets at 295 K, for the sum over their triangles, in our DFT code, in which at least one calculation stopped for want of memory: 236 s on 16 vCPUs (AMD EPYC).", "r²SCAN with spin–orbit coupling Fermi sheets at 295 K, for the sum over their triangles, in our DFT code (20 atoms): 177 s on 32 vCPUs (AMD EPYC)."]}